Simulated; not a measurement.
{"formula": "UOF4", "space_group": "R3m", "property": "Pockels effect", "method": {"name": "r²SCAN perturbation theory for χ⁽²⁾, the Raman tensors, the Born charges and the vibrations at Γ, in a clamped cell at 0 K and at low optical frequency", "program": "The DFT code, with our own scripts for combining those by Veithen, Gonze and Ghosez's formula", "known_error": "The error of these figures isn't known, since our tests against measurement counted no such run."}, "notes": ["The values leave out spin–orbit coupling.", "The remaining notes are on the crystal's structure and ground state.", "Where empty 5f levels set the gap, that in r²SCAN can be far narrower than a hybrid functional's, and we haven't tested it against measurement.", "With spin–orbit coupling a gap in r²SCAN is usually too narrow, so it needn't be nearer the real one than the gap without."], "caution": "Some of these results are doubtful; see the notes after them.", "values": {"largest_r_pm_per_V": null, "largest_n3r_pm_per_V": null, "largest_n3r_over_the_permittivity_along_the_field_pm_per_V": null}, "structure": {"cell": {"a": 13.348, "c": 5.68}, "sites": [["U", "9b", 0.1379, 0.8621, 0], ["O", "9b", 0.196, 0.804, 0.2012], ["F", "9b", 0.0748, 0.9252, 0.7718], ["F", "9b", 0.0774, 0.9226, 0.261], ["F", "18c", 0.0912, 0.3801, 0.7485]], "relaxed_in": "r²SCAN", "starting_structure": "a measured one from the Crystallography Open Database"}, "ground_state": {"method": "r²SCAN", "program": "dft", "energy_above_hull_meV_per_atom": 27, "magnetic_order": "none"}, "notes_on_the_results": {"notes": ["This run failed a check, so its figures are only in these notes, as calculated, and aren't given as values. A polar vibration, at 10 cm⁻¹, is too near zero to tell whether the crystal would distort, since for such a vibration a real frequency under 26 cm⁻¹ can't be told from an imaginary one. That vibration's kinetic energy is 68% F and 25% U. The polar vibrations' springs are so weak, above all that of the one at 10 cm⁻¹, that an error of 0.06 eV/Å² in the force constants could change the result by more than a quarter.", "The electrons' response keeps r²SCAN's own gap, which is about 2.9 eV on its k-mesh, though a mesh can miss the band edges. The cell is clamped, as above its acoustic resonances, so the part that a piezoelectric strain adds is left out.", "r in pm/V, with its electrons' and its ions' parts in brackets, and x along a and z along c: r₅₁ = +4.81 (+0.82, +3.99), r₃₃ = +4.09 (+2.16, +1.93), r₂₂ = −1.77 (+0.02, −1.79), r₁₃ = −0.86 (+0.78, −1.64), and symmetry gives the rest.", "The largest coefficient for any polarisation of the light and direction of the field is 5.93 pm/V, for light polarised at θ = 46° from z and φ = 30° from x, and a field at θ = 75° from z and φ = 30° from x. The clamped permittivity along that field is 15.8.", "Of that coefficient, taken as positive, the electrons give +1.14 pm/V and the ions +4.78. The ions' largest parts come from the vibrations at 134 cm⁻¹ (+2.18 pm/V, with its kinetic energy 74% on F and 22% on U), 115 cm⁻¹ (+1.08 pm/V, with 53% on F, 28% on U and 19% on O) and 142 cm⁻¹ (−0.97 pm/V, with 87% on F). With the force constants stiffer by an assumed error of 0.06 eV/Å², the largest r would be about 5.58 pm/V. With them as much softer, it could change far more.", "The electrons' refractive index n at low frequency is 1.616 for light polarised across c and 1.579 along it. A field E changes the refractive index n by −n³rE/2.", "The product n³r reaches 24.2 pm/V, for about the same light and field as r.", "The ratio of n³r to the clamped permittivity along the field reaches 2.88 pm/V, for light polarised along c and a field along c. There n is 1.579, the clamped permittivity is 5.59, and r is 4.09 pm/V, of which the electrons give +2.16 pm/V and the ions +1.93. The ions' largest parts come from the vibrations at 200 cm⁻¹ (+0.93 pm/V, with its kinetic energy 91% on F) and 191 cm⁻¹ (−0.77 pm/V, with 93% on F)."]}, "run_times": {"this_property": ["r²SCAN DFPT Raman tensors and χ⁽²⁾ with their ground state (18 atoms, 4×4×4 k-mesh, 4×4×4 k-mesh for the field's response in a reduced basis): 10 min on 16 vCPUs (AMD EPYC).", "r²SCAN DFPT Γ-point phonons, permittivity and Born charges with their ground state (18 atoms, 80 k-points, 96-point k-mesh for the field's response in a reduced basis): 14 min on 16 vCPUs (AMD EPYC).", "Together these used 6.5 vCPU-hours."]}}